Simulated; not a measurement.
{"material": "amorphous SiO₂/largely crystalline HfO₂ with an oxide layer of 75% Nb and 25% Be", "family": "dipole layers between amorphous silica and largely crystalline hafnia", "design": {"dopant": "Nb", "codopant": "Be", "share": 25}, "added_cations_1e14_per_cm2": {"Be": 1.81, "Nb": 5.44}, "method": "Learned potentials made this structure. NEP89 quenched the two films, and PET-MAD relaxed them, and then, with every mass set to 25 u, melted the middle of the stack at 5000 K, held it at 3200 K for 4.5 ps, cooled it to 1400 K in 9 ps and then to 100 K, and relaxed it. r²SCAN at 500 eV (PAW, Γ point, dipole correction) then relaxed it for up to 12 steps, towards 0.12 eV/Å. Atoms tagged 0 stayed where the potentials put them, and those tagged 2 moved as one body. The undoped stacks' and crystalline oxides' values were calculated beforehand in the DFT code, with the same PAW files. A threshold shift is the vacuum step of a blank, which is the same stack with a layer of HfO₂, less this stack's.", "check_against_measurements": "This method missed its check: for six elements, differences between mean shifts were 0.32 V off, where 0.25 was allowed and predicting no change gives 0.44. That supports a large change's direction, and not its size. The other quantities are unchecked. No measured shift was compared for Be. No measured shift was compared for Nb.", "limits": "There is no silicon channel, gate metal or fixed charge, and the layer was put at the interface by hand. The potentials have no explicit long-range electrostatics. PET-MAD's energies favour large dipoles more than r²SCAN's do, so it probably exaggerates differences between layers. The slab's free faces can set its gap. The melt's height is fixed by an assumed volume for each oxide, which the added thickness mostly repeats.", "note": "This is one small glass. Its step scatters from glass to glass by 0.6 to 1.2 V, depending on the layer, so only the mean of many is a prediction. A state's shares are as the DFT code divides it among the atoms, and another division would give other shares.", "zero_of_the_shifts": "The blank only adds HfO₂ to HfO₂, which should shift nothing, yet its vacuum step lies 0.26 ± 0.05 V from that of the stack with no layer, for an unknown cause. So the zero of these shifts is unsure by about that much, and those from the blank were mostly more negative than the measured ones. This layer's mean shift is negative from the blank and positive from the stack with no layer, so the calculation doesn't show which way it moves a threshold.", "threshold_shift_of_all_cells_V": {"mean": -0.161, "standard_error": 0.064, "cells": 128, "mean_from_the_stack_with_no_layer": 0.104}, "r2SCAN": {"vacuum_step_hafnia_less_silica_eV": -1.71, "slab_gap_eV": 3.371, "highest_filled_state_shares": {"O": 0.95, "Si": 0.0, "Hf": 0.05, "Nb": 0.0, "Be": 0.0}, "lowest_empty_state_shares": {"O": 0.33, "Si": 0.0, "Hf": 0.03, "Nb": 0.63, "Be": 0.0}, "threshold_shift_V": 0.117, "largest_force_left_eV_per_angstrom": 1.084, "dopants": {"Be": {"effective_coordination_number": 2.96, "oxygen_bond_angstrom": 1.549, "share_of_its_oxygens_on_Si": 0.0, "share_of_its_oxygens_on_Hf": 0.5}, "Nb": {"effective_coordination_number": 4.43, "oxygen_bond_angstrom": 1.914, "share_of_its_oxygens_on_Si": 0.13, "share_of_its_oxygens_on_Hf": 0.52}}, "Si_O_Si_bridges": 46, "oxygens_on_one_Si": 4, "O_O_bonds": 0}, "structure_from_the_learned_potentials": {"cell_angstrom": [10.5, 10.5, 29.0], "elements": "O O O Si O Si O Si O O O Si Si O Si O Si O O Si O O O Si Si O O O Si Si O Si O Si O Si O Si O Si O O Si O Si O O O O Si O O O O O O O O O O Si O Si O Si O O O O O Si O O O O O Hf O Hf Hf Hf Hf O O O O Hf O O Hf O O Hf O O Hf O O Hf O O O Hf O O O O Hf O Hf Hf O O O Hf O Hf O Hf O Hf O O Hf O O O O O O O O O O Hf Hf O Hf O Hf O O Hf O O O O O Nb Nb Nb O O O O Nb O Nb O O Nb O O Be O O O Be O", "tags": "0001011001011100000101101101110001101010100110110100101011000011010100011111211122112121222222122211211121212212221112121112222121121121221221121111111111111111111111111", "positions_angstrom": [[5.747, 2.725, 7.506], [1.735, 3.892, 5.538], [0.318, 4.396, 7.684], [6.381, 2.979, 8.962], [6.294, 5.914, 7.366], [4.848, 4.59, 11.052], [1.803, 3.875, 9.85], [0.259, 4.372, 6.057], [9.318, 0.576, 5.276], [5.627, 9.204, 16.403], [5.131, 6.697, 5.27], [9.718, 8.401, 10.972], [0.832, 4.946, 9.087], [9.349, 4.525, 12.502], [8.843, 1.992, 5.936], [10.344, 5.91, 5.654], [7.461, 5.685, 8.468], [9.013, 8.357, 5.916], [1.593, 8.544, 7.64], [6.955, 9.078, 10.625], [6.5, 4.325, 5.315], [5.802, 9.085, 9.484], [7.416, 0.041, 18.194], [5.953, 2.95, 5.917], [1.72, 7.946, 9.135], [6.429, 7.953, 11.712], [3.918, 0.04, 8.503], [10.025, 5.162, 10.026], [10.192, 5.503, 11.608], [4.324, 8.984, 8.83], [9.634, 3.344, 5.446], [9.035, 6.769, 6.118], [1.346, 0.962, 8.308], [2.032, 3.929, 11.466], [3.586, 4.08, 11.862], [6.416, 5.857, 5.737], [0.54, 8.501, 10.079], [2.049, 9.017, 6.157], [7.139, 1.747, 9.617], [10.226, 0.905, 8.339], [7.224, 6.397, 9.869], [4.352, 7.884, 7.609], [3.193, 3.701, 6.266], [1.636, 6.343, 8.976], [6.152, 6.5, 11.071], [0.735, 9.336, 5.3], [3.122, 8.444, 9.784], [4.681, 6.113, 10.41], [9.304, 1.963, 7.505], [8.199, 1.238, 10.732], [8.743, 6.346, 7.69], [9.842, 10.011, 7.612], [1.263, 5.278, 11.976], [4.4, 3.028, 5.353], [8.419, 8.636, 10.049], [3.531, 5.275, 6.747], [5.204, 3.475, 9.953], [1.509, 2.571, 12.167], [7.236, 1.981, 5.601], [2.794, 10.474, 6.265], [9.833, 9.723, 6.012], [7.792, 6.409, 5.162], [8.859, 3.195, 13.27], [8.457, 2.156, 12.044], [3.943, 6.858, 6.373], [9.593, 0.948, 9.878], [7.516, 4.09, 8.785], [9.715, 7.02, 11.827], [2.828, 7.73, 5.56], [3.059, 2.506, 7.388], [2.815, 0.906, 7.618], [10.432, 8.21, 15.074], [2.124, 2.691, 20.222], [4.039, 10.422, 18.188], [9.187, 5.558, 19.907], [5.71, 4.419, 15.952], [0.409, 5.605, 23.407], [6.738, 7.018, 15.048], [9.244, 4.152, 18.408], [0.345, 1.406, 19.711], [2.16, 8.27, 22.302], [7.407, 5.606, 23.407], [8.982, 2.818, 19.98], [3.802, 2.617, 18.363], [7.409, 6.858, 21.824], [2.498, 3.806, 14.433], [9.158, 8.269, 22.305], [5.583, 2.6, 20.31], [7.406, 4.134, 22.019], [5.655, 3.018, 22.309], [0.407, 9.385, 22.02], [9.156, 4.458, 23.834], [7.409, 0.354, 23.413], [7.406, 1.608, 21.832], [3.951, 7.854, 18.216], [0.408, 0.353, 23.414], [5.662, 9.707, 23.835], [2.158, 4.456, 23.837], [2.188, 3.901, 18.48], [2.31, 5.487, 19.678], [7.41, 9.387, 22.016], [5.71, 7.954, 20.158], [7.332, 6.485, 19.555], [0.462, 2.874, 18.28], [5.653, 1.65, 23.786], [5.685, 0.13, 20.01], [2.156, 6.898, 23.775], [0.442, 6.754, 19.69], [5.658, 6.901, 23.777], [3.906, 5.606, 23.405], [7.448, 5.305, 15.568], [3.904, 4.133, 22.017], [9.156, 9.705, 23.838], [9.159, 1.648, 23.786], [2.419, 9.188, 18.228], [9.381, 8.097, 20.129], [5.773, 9.254, 18.442], [2.155, 1.646, 23.788], [9.056, 9.416, 18.582], [5.655, 4.46, 23.831], [3.962, 1.271, 19.81], [5.606, 5.484, 19.438], [1.943, 0.2, 19.534], [2.156, 3.016, 22.312], [0.407, 6.858, 21.822], [3.908, 6.858, 21.822], [2.16, 9.704, 23.832], [9.54, 5.698, 15.568], [9.16, 6.899, 23.779], [7.518, 8.017, 18.265], [10.263, 0.378, 17.687], [0.408, 1.606, 21.83], [2.09, 8.03, 20.09], [8.907, 3.007, 16.703], [9.156, 3.018, 22.311], [4.049, 6.611, 19.766], [3.905, 1.607, 21.83], [5.66, 8.27, 22.303], [3.286, 4.38, 16.878], [3.91, 0.353, 23.413], [3.912, 9.386, 22.019], [7.807, 5.372, 17.702], [7.219, 1.496, 19.699], [0.408, 4.133, 22.02], [0.995, 0.147, 13.93], [7.3, 10.487, 11.317], [5.063, 1.463, 16.002], [1.914, 6.176, 15.594], [4.137, 10.235, 15.425], [1.846, 2.163, 14.028], [0.344, 6.722, 16.252], [0.407, 5.435, 17.948], [8.984, 0.246, 15.19], [10.076, 2.496, 14.172], [6.144, 5.111, 11.967], [5.179, 3.008, 16.983], [4.792, 9.061, 14.206], [10.035, 9.697, 14.028], [7.738, 3.763, 14.26], [2.595, 9.489, 16.209], [9.982, 1.642, 16.169], [3.339, 1.059, 14.157], [0.409, 8.059, 17.924], [5.86, 8.251, 15.146], [9.169, 0.263, 20.046], [6.651, 2.677, 18.05], [1.285, 1.97, 15.947], [2.706, 4.828, 15.548], [9.657, 9.482, 12.195]]}, "structure_after_r2SCAN": {"cell_angstrom": [10.5, 10.5, 29.0], "elements": "O O O Si O Si O Si O O O Si Si O Si O Si O O Si O O O Si Si O O O Si Si O Si O Si O Si O Si O Si O O Si O Si O O O O Si O O O O O O O O O O Si O Si O Si O O O O O Si O O O O O Hf O Hf Hf Hf Hf O O O O Hf O O Hf O O Hf O O Hf O O Hf O O O Hf O O O O Hf O Hf Hf O O O Hf O Hf O Hf O Hf O O Hf O O O O O O O O O O Hf Hf O Hf O Hf O O Hf O O O O O Nb Nb Nb O O O O Nb O Nb O O Nb O O Be O O O Be O", "tags": "0001011001011100000101101101110001101010100110110100101011000011010100011111211122112121222222122211211121212212221112121112222121121121221221121111111111111111111111111", "positions_angstrom": [[5.747, 2.725, 7.506], [1.735, 3.892, 5.538], [0.318, 4.396, 7.684], [6.387, 2.964, 8.954], [6.294, 5.914, 7.366], [4.788, 4.535, 11.047], [1.726, 3.83, 9.881], [0.259, 4.372, 6.057], [9.318, 0.576, 5.276], [4.881, 8.685, 16.233], [5.131, 6.697, 5.27], [9.752, 8.38, 11.038], [0.792, 4.932, 9.111], [9.177, 4.522, 12.533], [8.843, 1.992, 5.936], [10.344, 5.91, 5.654], [7.461, 5.685, 8.468], [9.013, 8.357, 5.916], [1.593, 8.544, 7.64], [6.941, 9.018, 10.62], [6.5, 4.325, 5.315], [5.81, 9.056, 9.461], [6.575, -0.554, 17.977], [5.953, 2.95, 5.917], [1.713, 7.94, 9.141], [6.356, 7.916, 11.704], [3.918, 0.04, 8.503], [9.978, 5.146, 10.052], [10.109, 5.441, 11.65], [4.321, 8.983, 8.822], [9.634, 3.344, 5.446], [9.035, 6.769, 6.118], [1.346, 0.962, 8.308], [1.953, 3.827, 11.5], [3.52, 4.0, 11.84], [6.416, 5.857, 5.737], [0.547, 8.502, 10.104], [2.049, 9.017, 6.157], [7.113, 1.66, 9.504], [10.226, 0.905, 8.339], [7.174, 6.388, 9.868], [4.352, 7.884, 7.609], [3.193, 3.701, 6.266], [1.598, 6.333, 9.007], [6.077, 6.461, 11.051], [0.735, 9.336, 5.3], [3.124, 8.431, 9.778], [4.618, 6.049, 10.382], [9.304, 1.963, 7.505], [8.158, 1.176, 10.636], [8.743, 6.346, 7.69], [9.842, 10.011, 7.612], [1.159, 5.141, 12.052], [4.4, 3.028, 5.353], [8.432, 8.566, 10.129], [3.531, 5.275, 6.747], [5.219, 3.421, 9.973], [1.412, 2.471, 12.21], [7.236, 1.981, 5.601], [2.794, 10.474, 6.265], [9.833, 9.723, 6.012], [7.792, 6.409, 5.162], [8.593, 3.139, 13.158], [8.389, 2.168, 11.864], [3.943, 6.858, 6.373], [9.586, 0.897, 9.858], [7.516, 4.09, 8.785], [9.742, 6.994, 11.886], [2.828, 7.73, 5.56], [3.059, 2.506, 7.388], [2.815, 0.906, 7.618], [9.684, 7.947, 15.133], [1.206, 2.042, 19.863], [3.184, 9.826, 17.833], [8.27, 4.821, 19.64], [5.038, 3.776, 15.774], [-0.489, 4.88, 23.108], [5.79, 6.542, 14.802], [8.139, 3.421, 18.168], [-0.529, 0.717, 19.445], [1.262, 7.544, 22.003], [6.51, 4.88, 23.108], [8.16, 2.073, 19.836], [2.888, 2.016, 18.028], [6.512, 6.133, 21.524], [2.344, 3.642, 14.438], [8.26, 7.544, 22.006], [4.69, 1.952, 19.932], [6.509, 3.409, 21.72], [4.758, 2.293, 22.01], [-0.49, 8.659, 21.72], [8.259, 3.732, 23.535], [6.512, -0.372, 23.114], [6.508, 0.882, 21.532], [3.108, 7.247, 17.979], [-0.49, -0.373, 23.114], [4.765, 8.981, 23.535], [1.26, 3.73, 23.538], [1.26, 3.23, 18.057], [1.364, 4.769, 19.399], [6.513, 8.661, 21.717], [4.818, 7.237, 19.885], [6.488, 5.881, 19.277], [-0.594, 2.218, 18.049], [4.755, 0.925, 23.486], [4.77, -0.513, 19.755], [1.259, 6.173, 23.476], [-0.452, 6.016, 19.411], [4.76, 6.176, 23.478], [3.009, 4.88, 23.106], [6.651, 4.891, 15.286], [3.007, 3.407, 21.718], [8.258, 8.979, 23.538], [8.262, 0.923, 23.486], [1.545, 8.527, 18.006], [8.442, 7.362, 19.819], [4.914, 8.612, 18.253], [1.258, 0.92, 23.489], [8.218, 8.788, 18.293], [4.758, 3.735, 23.532], [3.051, 0.651, 19.48], [4.78, 4.805, 19.094], [1.138, -0.47, 19.316], [1.258, 2.29, 22.013], [-0.49, 6.132, 21.523], [3.011, 6.133, 21.523], [1.263, 8.978, 23.533], [8.694, 5.423, 15.226], [8.263, 6.174, 23.48], [6.644, 7.442, 18.011], [9.518, -0.196, 17.441], [-0.49, 0.88, 21.531], [1.214, 7.309, 19.81], [8.212, 2.58, 16.248], [8.258, 2.292, 22.012], [3.144, 5.851, 19.404], [3.007, 0.881, 21.531], [4.763, 7.544, 22.004], [2.726, 4.219, 17.02], [3.012, -0.372, 23.113], [3.015, 8.66, 21.72], [6.987, 4.9, 17.38], [6.396, 0.832, 19.461], [-0.49, 3.407, 21.721], [0.336, 0.228, 14.672], [7.292, 10.438, 11.29], [4.511, 1.061, 16.193], [1.207, 5.753, 15.508], [3.36, 9.784, 15.476], [1.444, 2.11, 14.124], [-0.446, 6.206, 16.071], [-0.54, 4.823, 17.617], [8.317, 0.092, 14.97], [9.778, 2.438, 14.1], [6.069, 5.088, 11.962], [4.552, 2.63, 17.054], [3.933, 8.717, 14.115], [9.568, 9.525, 14.174], [7.263, 3.519, 13.941], [1.784, 8.901, 16.002], [9.55, 1.39, 16.07], [2.737, 0.788, 14.337], [-0.425, 7.461, 17.734], [4.997, 7.817, 14.93], [8.346, -0.476, 19.805], [6.266, 2.326, 17.982], [0.817, 2.316, 16.117], [2.277, 4.641, 15.613], [9.73, 9.478, 12.261]]}, "run_times": ["melt and quench of 2 cells with the learned potential PET-MAD, 64 runs (169 atoms): 3,645 to 6,798 s each on 4 vCPUs (AMD EPYC).", "r²SCAN relaxation, 128 runs (169 atoms): 113 to 1,267 s each on 16 vCPUs (AMD EPYC, Intel Xeon).", "HSE06 single point, 4 runs (169 atoms): 490 to 841 s each on 16 vCPUs (AMD EPYC, Intel Xeon)."]}